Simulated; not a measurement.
{"material": "amorphous Lu₂O₃ on InSb", "family": "amorphous insulators on silicon, germanium and other cubic channels", "design": {"channel": "InSb", "host": "Lu", "guest": null, "share": 0.4, "nitrogen": 0}, "what": "one periodic stack of amorphous Lu₂O₃ and InSb(001), with two interfaces", "formula": "In48Lu70O117Sb40", "method": "A stack is periodic, with two abrupt interfaces on InSb(001), and has no native oxide, interlayer, hydrogen or fixed charge. Both of the channel's faces end in In. The insulator has just enough extra anions to take the electrons of the faces' cut bonds. The insulator was melted and quenched between the faces by the learned potential PET-MAD, with every mass set to 25 u, under restraints that keep the channel whole, its back bonds free of anions, the anions apart and the film unpolarised. Then r²SCAN relaxed it for up to about eight steps at one k-point, with the channel's inner planes held, and lined up the two sides by the potentials at their atoms. The insulator's edges are medians over 6 cells of the glass alone, which PET-MAD quenched and r²SCAN relaxed. They are from PBE0 with 1/ε∞ of exact exchange, in one snapshot of PET-MAD's zero-point and 300 K vibrations. The channel's edges are HSE06's at r²SCAN's lattice, with the valence edge raised as spin–orbit coupling raises r²SCAN's. The code is our DFT code, but for the channel's lattice and spin–orbit shift and the glass's ε∞, which are VASP's.", "check_against_measurements": {"summary": "This method failed its check, against internal photoemission from one group on 12 channels and photoemission from seven groups on silicon. Between channels, a change in the insulator's conduction edge over the channel's valence edge was 0.68 eV off (root mean square), where 0.5 was allowed and predicting no change gives 0.70. A change of insulator was 0.69 eV off for electrons, against 0.64, and 0.87 for holes, against 0.92. Without silica, both were about twice as far off as predicting no change. Against internal photoemission, the conduction edges of insulators other than silica lay 0.5 eV too low on silicon, on average, and 0.5 eV too high on germanium. Barriers for holes were 0.7 eV too high on average, and Al₂O₃'s and HfO₂'s on silicon 0.9 to 2.3 eV too high. Nine of the alloy channels weren't compared, SiGe among them. The channel's gap, which the barrier for electrons subtracts, is unchecked, as are the density, the permittivity and the bonds.", "properties": {}}, "caveats": ["The potential feels no long-range field, and it sets where the ions near the interface end up, and so the interface's dipole. Melting eight pairs again in r²SCAN moved their mean barriers by up to 0.7 eV, and the standard errors leave that out.", "A stack has a gap if r²SCAN gives it over 0.3 eV at its one k-point. The others are averaged in, and the mean is unsound if they are the majority.", "By our own rule, a cell is partly crystallised if its cations' strongest Bragg peak is over half a perfect crystal's. Glassy ones have 0.15 to 0.4 of it, and some lie between.", "The hybrid's gaps of these glasses can miss those of real films by about 2 eV either way. Silica's is 9.9 eV against a measured 8.9 (Afanas'ev and Stesmans, 2000)."], "caution": "Some of these results are doubtful; see the notes after them.", "this_stack": {"electron_barrier_ev": 2.952, "hole_barrier_ev": 2.526, "r2scan_gap_at_one_k_point_ev": 1.001}, "mean_of_all_stacks": {"electron_barrier_ev": 2.969, "hole_barrier_ev": 2.509, "percent_with_a_gap": 100.0}, "partly_crystallised": false, "strongest_bragg_peak_of_the_cations": 0.196, "mean_atom_of_the_channel_faces": {"bonds_to_insulator_anions": 2.312, "bonds_to_insulator_cations": 0.312, "bonds_along_the_face": 0.0, "share_with_under_four_bonds": 0.0}, "largest_force_left_ev_angstrom": 0.066, "quench_ps": 13.8, "structure_from_learned_potential": {"lattice_angstrom": [[13.113, 0.0, 0.0], [0.0, 13.113, 0.0], [0.0, 0.0, 33.733]], "sites_fractional": [["In", 0.0041, 0.0219, 0.4823], ["In", 0.217, 0.2336, 0.4797], ["In", 0.9839, 0.543, 0.506], ["In", 0.2332, 0.7131, 0.4743], ["In", 0.4903, 0.961, 0.4878], ["In", 0.7471, 0.3459, 0.5151], ["In", 0.5256, 0.5154, 0.477], ["In", 0.712, 0.7437, 0.4712], ["Sb", 0.105, 0.3908, 0.4438], ["Sb", 0.3703, 0.1112, 0.4424], ["Sb", 0.1255, 0.8757, 0.4376], ["Sb", 0.3733, 0.6048, 0.4294], ["Sb", 0.6446, 0.3663, 0.4411], ["Sb", 0.8608, 0.1429, 0.442], ["Sb", 0.6122, 0.8856, 0.4269], ["Sb", 0.8731, 0.6259, 0.4394], ["In", 0.9971, 0.2485, 0.3915], ["In", 0.2501, 0.9975, 0.3878], ["In", 0.9993, 0.7503, 0.3893], ["In", 0.2338, 0.4821, 0.387], ["In", 0.4976, 0.2419, 0.3919], ["In", 0.7649, 0.0137, 0.3877], ["In", 0.4919, 0.744, 0.3857], ["In", 0.7534, 0.4994, 0.3887], ["Sb", 0.125, 0.125, 0.3401], ["Sb", 0.375, 0.375, 0.3401], ["Sb", 0.125, 0.625, 0.3401], ["Sb", 0.375, 0.875, 0.3401], ["Sb", 0.625, 0.125, 0.3401], ["Sb", 0.875, 0.375, 0.3401], ["Sb", 0.625, 0.625, 0.3401], ["Sb", 0.875, 0.875, 0.3401], ["In", 0.0, 0.0, 0.2915], ["In", 0.25, 0.25, 0.2915], ["In", 0.0, 0.5, 0.2915], ["In", 0.25, 0.75, 0.2915], ["In", 0.5, 0.0, 0.2915], ["In", 0.75, 0.25, 0.2915], ["In", 0.5, 0.5, 0.2915], ["In", 0.75, 0.75, 0.2915], ["Sb", 0.125, 0.375, 0.243], ["Sb", 0.375, 0.125, 0.243], ["Sb", 0.125, 0.875, 0.243], ["Sb", 0.375, 0.625, 0.243], ["Sb", 0.625, 0.375, 0.243], ["Sb", 0.875, 0.125, 0.243], ["Sb", 0.625, 0.875, 0.243], ["Sb", 0.875, 0.625, 0.243], ["In", 0.0, 0.25, 0.1944], ["In", 0.25, 0.0, 0.1944], ["In", 0.0, 0.75, 0.1944], ["In", 0.25, 0.5, 0.1944], ["In", 0.5, 0.25, 0.1944], ["In", 0.75, 0.0, 0.1944], ["In", 0.5, 0.75, 0.1944], ["In", 0.75, 0.5, 0.1944], ["Sb", 0.125, 0.125, 0.1458], ["Sb", 0.375, 0.375, 0.1458], ["Sb", 0.125, 0.625, 0.1458], ["Sb", 0.375, 0.875, 0.1458], ["Sb", 0.625, 0.125, 0.1458], ["Sb", 0.875, 0.375, 0.1458], ["Sb", 0.625, 0.625, 0.1458], ["Sb", 0.875, 0.875, 0.1458], ["In", 0.9984, 0.0007, 0.097], ["In", 0.2519, 0.2543, 0.0938], ["In", 0.0001, 0.4993, 0.0964], ["In", 0.2422, 0.7579, 0.0981], ["In", 0.4964, 0.0061, 0.0951], ["In", 0.7558, 0.2451, 0.0986], ["In", 0.4979, 0.5015, 0.0974], ["In", 0.755, 0.7454, 0.0945], ["Sb", 0.1329, 0.3925, 0.045], ["Sb", 0.3793, 0.1306, 0.043], ["Sb", 0.1296, 0.8879, 0.0466], ["Sb", 0.3707, 0.6384, 0.05], ["Sb", 0.6306, 0.3753, 0.0537], ["Sb", 0.8543, 0.1048, 0.0477], ["Sb", 0.6173, 0.8767, 0.0429], ["Sb", 0.88, 0.6221, 0.0429], ["In", 0.0171, 0.2209, 0.019], ["In", 0.2416, 0.0205, 0.992], ["In", 0.0247, 0.7467, 0.0004], ["In", 0.2322, 0.5573, 0.995], ["In", 0.5207, 0.2538, 0.9997], ["In", 0.6698, 0.9979, 0.9778], ["In", 0.4462, 0.7985, 0.0005], ["In", 0.7453, 0.4915, 0.0002], ["Lu", 0.4507, 0.1541, 0.5553], ["O", 0.8283, 0.519, 0.906], ["O", 0.0674, 0.6537, 0.8418], ["O", 0.1175, 0.6487, 0.5157], ["Lu", 0.5544, 0.2027, 0.6503], ["Lu", 0.2549, 0.6192, 0.7322], ["Lu", 0.3599, 0.3139, 0.7279], ["O", 0.394, 0.8654, 0.8919], ["O", 0.6012, 0.2701, 0.5429], ["O", 0.3104, 0.5447, 0.9392], ["O", 0.5377, 0.4052, 0.8949], ["O", 0.9677, 0.913, 0.5241], ["Lu", 0.9046, 0.8734, 0.6815], ["O", 0.3422, 0.8668, 0.6274], ["O", 0.465, 0.7124, 0.9473], ["Lu", 0.9612, 0.2429, 0.5499], ["O", 0.0505, 0.528, 0.9032], ["Lu", 0.907, 0.9513, 0.582], ["Lu", 0.7312, 0.6353, 0.5527], ["Lu", 0.1087, 0.921, 0.8544], ["Lu", 0.554, 0.7997, 0.9015], ["O", 0.2919, 0.2274, 0.5353], ["O", 0.829, 0.5573, 0.7433], ["Lu", 0.9247, 0.697, 0.6156], ["O", 0.7566, 0.284, 0.7787], ["Lu", 0.7654, 0.6288, 0.8656], ["Lu", 0.7036, 0.6671, 0.7521], ["O", 0.5273, 0.8115, 0.8363], ["O", 0.18, 0.9299, 0.5452], ["O", 0.0782, 0.1609, 0.8805], ["O", 0.9406, 0.2302, 0.6874], ["Lu", 0.9417, 0.0103, 0.7776], ["Lu", 0.3019, 0.3892, 0.8153], ["Lu", 0.6438, 0.973, 0.7346], ["O", 0.6028, 0.1293, 0.7631], ["O", 0.9187, 0.303, 0.6061], ["O", 0.1019, 0.3721, 0.9494], ["Lu", 0.4754, 0.9637, 0.6433], ["O", 0.4776, 0.8507, 0.5365], ["Lu", 0.8527, 0.8658, 0.9105], ["O", 0.007, 0.9233, 0.7275], ["O", 0.4515, 0.3659, 0.9659], ["Lu", 0.2904, 0.7185, 0.647], ["Lu", 0.5529, 0.4067, 0.5737], ["O", 0.3231, 0.7172, 0.5267], ["O", 0.4879, 0.3293, 0.7731], ["O", 0.8856, 0.5617, 0.8236], ["O", 0.6266, 0.8232, 0.7577], ["Lu", 0.3045, 0.7481, 0.9205], ["O", 0.1354, 0.6864, 0.7666], ["O", 0.6735, 0.0165, 0.8494], ["O", 0.7554, 0.2359, 0.9055], ["Lu", 0.9416, 0.7181, 0.8118], ["O", 0.5914, 0.0587, 0.6798], ["O", 0.1894, 0.4627, 0.583], ["O", 0.1395, 0.0652, 0.6562], ["Lu", 0.9522, 0.4082, 0.9265], ["O", 0.3436, 0.6715, 0.8671], ["O", 0.0142, 0.8761, 0.8051], ["Lu", 0.4741, 0.1433, 0.811], ["O", 0.3845, 0.0544, 0.8554], ["O", 0.1792, 0.2177, 0.6057], ["Lu", 0.0191, 0.2412, 0.8251], ["Lu", 0.732, 0.1358, 0.8094], ["O", 0.4712, 0.9001, 0.7035], ["O", 0.7499, 0.9932, 0.5758], ["O", 0.7427, 0.7906, 0.5284], ["O", 0.7216, 0.1716, 0.6243], ["O", 0.6435, 0.5126, 0.9546], ["O", 0.9738, 0.353, 0.8687], ["O", 0.3457, 0.0494, 0.6653], ["Lu", 0.1322, 0.4625, 0.6466], ["Lu", 0.0042, 0.1348, 0.6407], ["O", 0.8978, 0.0142, 0.6442], ["Lu", 0.2574, 0.1884, 0.6615], ["Lu", 0.027, 0.49, 0.8386], ["O", 0.4254, 0.209, 0.6893], ["O", 0.8115, 0.3737, 0.9647], ["O", 0.2287, 0.5735, 0.6683], ["Lu", 0.281, 0.3314, 0.5856], ["O", 0.555, 0.6388, 0.7738], ["Lu", 0.3212, 0.8728, 0.5647], ["O", 0.6076, 0.6391, 0.5021], ["Lu", 0.1433, 0.8484, 0.7559], ["O", 0.4717, 0.428, 0.7006], ["O", 0.354, 0.1709, 0.766], ["O", 0.8062, 0.4468, 0.6578], ["O", 0.4683, 0.5047, 0.5357], ["O", 0.1305, 0.136, 0.9923], ["O", 0.1409, 0.6697, 0.9661], ["O", 0.0064, 0.8305, 0.5997], ["O", 0.9206, 0.7085, 0.6791], ["Lu", 0.4751, 0.6692, 0.5507], ["O", 0.3562, 0.692, 0.7775], ["O", 0.7, 0.4563, 0.8416], ["Lu", 0.6471, 0.48, 0.6801], ["Lu", 0.557, 0.371, 0.8344], ["Lu", 0.1937, 0.1267, 0.7683], ["O", 0.2559, 0.084, 0.9275], ["O", 0.5697, 0.9568, 0.9304], ["Lu", 0.475, 0.7594, 0.738], ["Lu", 0.4771, 0.6468, 0.8326], ["O", 0.7778, 0.9942, 0.7759], ["O", 0.4409, 0.2903, 0.5951], ["Lu", 0.3964, 0.5054, 0.6548], ["O", 0.9031, 0.7393, 0.8724], ["Lu", 0.6338, 0.8807, 0.5604], ["O", 0.8938, 0.1287, 0.8309], ["O", 0.5764, 0.6309, 0.8832], ["Lu", 0.4837, 0.4993, 0.7571], ["Lu", 0.6793, 0.8657, 0.8211], ["O", 0.9673, 0.9599, 0.886], ["Lu", 0.2192, 0.6882, 0.8265], ["O", 0.3975, 0.2748, 0.845], ["Lu", 0.0382, 0.6899, 0.9062], ["O", 0.6042, 0.2111, 0.8433], ["Lu", 0.0804, 0.8084, 0.5469], ["O", 0.6495, 0.6476, 0.6914], ["Lu", 0.2347, 0.609, 0.5632], ["O", 0.6438, 0.1579, 0.9751], ["Lu", 0.1317, 0.2152, 0.9373], ["Lu", 0.8712, 0.4686, 0.5941], ["O", 0.9787, 0.3745, 0.7861], ["O", 0.6468, 0.4575, 0.747], ["O", 0.1644, 0.7898, 0.8896], ["Lu", 0.4098, 0.0502, 0.7268], ["Lu", 0.8075, 0.4406, 0.7892], ["O", 0.2457, 0.9906, 0.7344], ["O", 0.0024, 0.0972, 0.5785], ["O", 0.4869, 0.1536, 0.9193], ["Lu", 0.9165, 0.546, 0.6913], ["Lu", 0.6378, 0.1138, 0.899], ["O", 0.9222, 0.4029, 0.5305], ["Lu", 0.2299, 0.9429, 0.6738], ["Lu", 0.6871, 0.1381, 0.5624], ["Lu", 0.4041, 0.0104, 0.9206], ["O", 0.6066, 0.7122, 0.5832], ["Lu", 0.1983, 0.4534, 0.9091], ["O", 0.3412, 0.8963, 0.9694], ["Lu", 0.8119, 0.2831, 0.6562], ["Lu", 0.7097, 0.4106, 0.9082], ["O", 0.7129, 0.8039, 0.8839], ["O", 0.0293, 0.152, 0.7667], ["O", 0.4612, 0.9839, 0.782], ["O", 0.7536, 0.912, 0.6942], ["Lu", 0.6834, 0.7392, 0.6404], ["O", 0.2183, 0.7892, 0.699], ["O", 0.6595, 0.3047, 0.6823], ["O", 0.7891, 0.0321, 0.9335], ["O", 0.1991, 0.4833, 0.8445], ["O", 0.1938, 0.7392, 0.5927], ["O", 0.5346, 0.0937, 0.6037], ["O", 0.773, 0.731, 0.8064], ["O", 0.3734, 0.6222, 0.6014], ["O", 0.903, 0.6126, 0.5537], ["O", 0.1944, 0.2456, 0.7164], ["Lu", 0.9195, 0.1119, 0.8941], ["O", 0.2314, 0.8479, 0.813], ["Lu", 0.7236, 0.0022, 0.6417], ["O", 0.2844, 0.368, 0.6505], ["O", 0.3431, 0.036, 0.5659], ["O", 0.9567, 0.2127, 0.9471], ["Lu", 0.7985, 0.2136, 0.9654], ["Lu", 0.3846, 0.9046, 0.8286], ["O", 0.0954, 0.1496, 0.5091], ["Lu", 0.1833, 0.0934, 0.5607], ["O", 0.1767, 0.0463, 0.8234], ["O", 0.5479, 0.4815, 0.6288], ["O", 0.5741, 0.0447, 0.5281], ["O", 0.307, 0.4629, 0.7548], ["Lu", 0.497, 0.5397, 0.9336], ["Lu", 0.6264, 0.2875, 0.7435], ["O", 0.8138, 0.2093, 0.5334], ["O", 0.2559, 0.2978, 0.9029], ["O", 0.9458, 0.7803, 0.9493], ["Lu", 0.2485, 0.1584, 0.8617], ["Lu", 0.4215, 0.2942, 0.9113], ["O", 0.7774, 0.6198, 0.6133], ["O", 0.7155, 0.4606, 0.5579], ["O", 0.188, 0.2606, 0.8123], ["O", 0.9915, 0.5432, 0.6276], ["O", 0.6087, 0.8858, 0.6236], ["O", 0.4441, 0.4881, 0.8202], ["O", 0.8142, 0.829, 0.6222], ["Lu", 0.0348, 0.3005, 0.731], ["O", 0.0415, 0.4418, 0.6989], ["O", 0.4023, 0.6487, 0.6954]]}, "structure_after_r2scan": {"lattice_angstrom": [[13.113, 0.0, 0.0], [0.0, 13.113, 0.0], [0.0, 0.0, 33.733]], "sites_fractional": [["In", 0.0083, 0.0216, 0.4841], ["In", 0.219, 0.2341, 0.4809], ["In", 0.9926, 0.5474, 0.5095], ["In", 0.2361, 0.7201, 0.4764], ["In", 0.4951, 0.9667, 0.4892], ["In", 0.7258, 0.3423, 0.5129], ["In", 0.5203, 0.5235, 0.4781], ["In", 0.7153, 0.7451, 0.4731], ["Sb", 0.1071, 0.3905, 0.4442], ["Sb", 0.3703, 0.1118, 0.4427], ["Sb", 0.1265, 0.8783, 0.4381], ["Sb", 0.3702, 0.6108, 0.4296], ["Sb", 0.6353, 0.3762, 0.4389], ["Sb", 0.8625, 0.1413, 0.4435], ["Sb", 0.6152, 0.8863, 0.4281], ["Sb", 0.8767, 0.6255, 0.4419], ["In", 0.9972, 0.248, 0.3922], ["In", 0.2509, 0.9981, 0.3878], ["In", 0.9994, 0.7509, 0.3901], ["In", 0.2346, 0.4825, 0.3873], ["In", 0.4955, 0.2414, 0.3917], ["In", 0.7658, 0.0143, 0.3884], ["In", 0.4941, 0.7465, 0.386], ["In", 0.7575, 0.5042, 0.389], ["Sb", 0.125, 0.125, 0.3401], ["Sb", 0.375, 0.375, 0.3401], ["Sb", 0.125, 0.625, 0.3401], ["Sb", 0.375, 0.875, 0.3401], ["Sb", 0.625, 0.125, 0.3401], ["Sb", 0.875, 0.375, 0.3401], ["Sb", 0.625, 0.625, 0.3401], ["Sb", 0.875, 0.875, 0.3401], ["In", 0.0, 0.0, 0.2915], ["In", 0.25, 0.25, 0.2915], ["In", 0.0, 0.5, 0.2915], ["In", 0.25, 0.75, 0.2915], ["In", 0.5, 0.0, 0.2915], ["In", 0.75, 0.25, 0.2915], ["In", 0.5, 0.5, 0.2915], ["In", 0.75, 0.75, 0.2915], ["Sb", 0.125, 0.375, 0.243], ["Sb", 0.375, 0.125, 0.243], ["Sb", 0.125, 0.875, 0.243], ["Sb", 0.375, 0.625, 0.243], ["Sb", 0.625, 0.375, 0.243], ["Sb", 0.875, 0.125, 0.243], ["Sb", 0.625, 0.875, 0.243], ["Sb", 0.875, 0.625, 0.243], ["In", 0.0, 0.25, 0.1944], ["In", 0.25, 0.0, 0.1944], ["In", 0.0, 0.75, 0.1944], ["In", 0.25, 0.5, 0.1944], ["In", 0.5, 0.25, 0.1944], ["In", 0.75, 0.0, 0.1944], ["In", 0.5, 0.75, 0.1944], ["In", 0.75, 0.5, 0.1944], ["Sb", 0.125, 0.125, 0.1458], ["Sb", 0.375, 0.375, 0.1458], ["Sb", 0.125, 0.625, 0.1458], ["Sb", 0.375, 0.875, 0.1458], ["Sb", 0.625, 0.125, 0.1458], ["Sb", 0.875, 0.375, 0.1458], ["Sb", 0.625, 0.625, 0.1458], ["Sb", 0.875, 0.875, 0.1458], ["In", 0.9968, 0.0022, 0.0973], ["In", 0.2493, 0.2565, 0.0939], ["In", 0.9985, 0.5004, 0.0967], ["In", 0.2426, 0.7574, 0.0981], ["In", 0.4965, 0.0062, 0.0956], ["In", 0.7519, 0.2482, 0.0983], ["In", 0.4977, 0.5015, 0.0972], ["In", 0.7525, 0.7473, 0.0949], ["Sb", 0.126, 0.3896, 0.0449], ["Sb", 0.3759, 0.129, 0.0451], ["Sb", 0.1275, 0.8879, 0.0478], ["Sb", 0.3679, 0.6345, 0.0504], ["Sb", 0.62, 0.3688, 0.0527], ["Sb", 0.8491, 0.1017, 0.0498], ["Sb", 0.616, 0.8749, 0.0446], ["Sb", 0.8754, 0.6223, 0.0446], ["In", 0.0076, 0.2193, 0.0187], ["In", 0.237, 0.0206, 0.994], ["In", 0.0202, 0.7458, 0.0027], ["In", 0.2258, 0.5532, 0.9963], ["In", 0.5121, 0.2436, 0.9961], ["In", 0.6724, 0.9962, 0.98], ["In", 0.4431, 0.7972, 0.0028], ["In", 0.7387, 0.4909, 0.0028], ["Lu", 0.451, 0.1563, 0.5568], ["O", 0.8226, 0.5234, 0.9095], ["O", 0.0654, 0.6562, 0.8438], ["O", 0.1225, 0.6525, 0.5174], ["Lu", 0.5537, 0.209, 0.6515], ["Lu", 0.2549, 0.6207, 0.7334], ["Lu", 0.3582, 0.3168, 0.7288], ["O", 0.3901, 0.868, 0.8953], ["O", 0.5965, 0.2723, 0.5433], ["O", 0.3057, 0.5455, 0.9414], ["O", 0.5344, 0.4067, 0.8966], ["O", 0.9705, 0.9144, 0.5262], ["Lu", 0.9081, 0.8772, 0.6819], ["O", 0.3446, 0.8697, 0.6294], ["O", 0.4627, 0.7133, 0.9498], ["Lu", 0.9635, 0.2488, 0.5512], ["O", 0.0474, 0.5301, 0.9049], ["Lu", 0.9091, 0.9542, 0.5835], ["Lu", 0.7345, 0.6351, 0.554], ["Lu", 0.1077, 0.9214, 0.8563], ["Lu", 0.5501, 0.8016, 0.9037], ["O", 0.2917, 0.2289, 0.5369], ["O", 0.83, 0.561, 0.745], ["Lu", 0.9276, 0.6993, 0.6166], ["O", 0.7463, 0.2869, 0.7841], ["Lu", 0.7613, 0.6297, 0.8676], ["Lu", 0.7028, 0.6696, 0.7538], ["O", 0.5223, 0.8144, 0.8389], ["O", 0.1827, 0.9317, 0.5466], ["O", 0.0759, 0.1607, 0.8834], ["O", 0.9392, 0.2315, 0.6901], ["Lu", 0.9385, 0.0108, 0.7791], ["Lu", 0.2993, 0.3907, 0.8163], ["Lu", 0.6445, 0.9749, 0.7354], ["O", 0.5987, 0.1287, 0.7659], ["O", 0.9219, 0.3004, 0.6089], ["O", 0.0977, 0.3746, 0.952], ["Lu", 0.4772, 0.9678, 0.6452], ["O", 0.4813, 0.8568, 0.5382], ["Lu", 0.8496, 0.8649, 0.9124], ["O", 0.0061, 0.924, 0.7297], ["O", 0.4439, 0.3674, 0.968], ["Lu", 0.2932, 0.7214, 0.6483], ["Lu", 0.5518, 0.411, 0.5748], ["O", 0.3271, 0.7241, 0.5281], ["O", 0.4852, 0.3309, 0.7755], ["O", 0.882, 0.5626, 0.8262], ["O", 0.6257, 0.8263, 0.7598], ["Lu", 0.3009, 0.7496, 0.9226], ["O", 0.136, 0.6865, 0.7679], ["O", 0.6713, 0.017, 0.8525], ["O", 0.7452, 0.2409, 0.9092], ["Lu", 0.9381, 0.721, 0.8142], ["O", 0.5942, 0.0644, 0.6813], ["O", 0.1951, 0.4669, 0.5858], ["O", 0.1378, 0.0697, 0.6594], ["Lu", 0.9488, 0.4129, 0.9281], ["O", 0.341, 0.6732, 0.8695], ["O", 0.0111, 0.8783, 0.8074], ["Lu", 0.4692, 0.1451, 0.8131], ["O", 0.3852, 0.0589, 0.8607], ["O", 0.1783, 0.2204, 0.6076], ["Lu", 0.0148, 0.2422, 0.8274], ["Lu", 0.7279, 0.1354, 0.8122], ["O", 0.4765, 0.9061, 0.7064], ["O", 0.7517, 0.9974, 0.577], ["O", 0.7454, 0.7911, 0.5302], ["O", 0.7211, 0.177, 0.6255], ["O", 0.6358, 0.5113, 0.9577], ["O", 0.9718, 0.3554, 0.8711], ["O", 0.3446, 0.0506, 0.6681], ["Lu", 0.1347, 0.4651, 0.6487], ["Lu", 0.005, 0.1414, 0.6414], ["O", 0.8996, 0.0196, 0.6454], ["Lu", 0.2566, 0.1903, 0.6636], ["Lu", 0.024, 0.491, 0.8396], ["O", 0.4269, 0.2105, 0.6916], ["O", 0.8107, 0.3765, 0.9681], ["O", 0.2319, 0.5752, 0.6699], ["Lu", 0.2818, 0.3332, 0.5875], ["O", 0.5546, 0.6419, 0.7761], ["Lu", 0.3249, 0.8781, 0.5664], ["O", 0.6079, 0.6417, 0.5039], ["Lu", 0.1429, 0.8489, 0.7577], ["O", 0.4737, 0.4306, 0.7024], ["O", 0.3502, 0.1751, 0.7679], ["O", 0.808, 0.4482, 0.66], ["O", 0.4668, 0.5094, 0.5372], ["O", 0.1302, 0.1407, 0.9967], ["O", 0.1355, 0.6684, 0.9693], ["O", 0.0101, 0.8347, 0.6023], ["O", 0.922, 0.711, 0.6802], ["Lu", 0.479, 0.6756, 0.5518], ["O", 0.3554, 0.691, 0.7795], ["O", 0.698, 0.4597, 0.8444], ["Lu", 0.6494, 0.4821, 0.6821], ["Lu", 0.5583, 0.3726, 0.8358], ["Lu", 0.1914, 0.127, 0.77], ["O", 0.2528, 0.0836, 0.9326], ["O", 0.5669, 0.9584, 0.9341], ["Lu", 0.4741, 0.7624, 0.7398], ["Lu", 0.4742, 0.6491, 0.8344], ["O", 0.7747, 0.9963, 0.7787], ["O", 0.4427, 0.2942, 0.5972], ["Lu", 0.399, 0.507, 0.6563], ["O", 0.9, 0.7401, 0.8749], ["Lu", 0.6378, 0.8829, 0.562], ["O", 0.8904, 0.1284, 0.8341], ["O", 0.5724, 0.6327, 0.8857], ["Lu", 0.4828, 0.5026, 0.759], ["Lu", 0.675, 0.8675, 0.8231], ["O", 0.967, 0.958, 0.8892], ["Lu", 0.2185, 0.6837, 0.8271], ["O", 0.3899, 0.2743, 0.8474], ["Lu", 0.0358, 0.6919, 0.9082], ["O", 0.5973, 0.2103, 0.8474], ["Lu", 0.084, 0.8094, 0.5493], ["O", 0.6517, 0.6505, 0.6929], ["Lu", 0.242, 0.6107, 0.5645], ["O", 0.6456, 0.1545, 0.9806], ["Lu", 0.1297, 0.2162, 0.94], ["Lu", 0.878, 0.4683, 0.5949], ["O", 0.9741, 0.3755, 0.7883], ["O", 0.6475, 0.46, 0.7498], ["O", 0.1603, 0.7947, 0.8943], ["Lu", 0.4092, 0.0529, 0.7294], ["Lu", 0.8032, 0.4433, 0.7908], ["O", 0.2432, 0.9899, 0.737], ["O", 0.0061, 0.0996, 0.5792], ["O", 0.485, 0.1592, 0.9292], ["Lu", 0.9174, 0.5483, 0.6928], ["Lu", 0.6334, 0.1148, 0.9016], ["O", 0.9569, 0.4108, 0.5387], ["Lu", 0.2276, 0.9456, 0.6758], ["Lu", 0.6889, 0.1421, 0.5641], ["Lu", 0.4016, 0.012, 0.9247], ["O", 0.6099, 0.7153, 0.5848], ["Lu", 0.1948, 0.4542, 0.9106], ["O", 0.3394, 0.8957, 0.9731], ["Lu", 0.8128, 0.2853, 0.6582], ["Lu", 0.7046, 0.413, 0.9104], ["O", 0.7088, 0.804, 0.886], ["O", 0.0267, 0.1527, 0.7694], ["O", 0.4519, 0.9873, 0.7859], ["O", 0.7579, 0.9179, 0.6959], ["Lu", 0.6871, 0.7414, 0.6416], ["O", 0.2201, 0.7904, 0.7008], ["O", 0.6604, 0.3073, 0.6846], ["O", 0.7868, 0.0317, 0.9353], ["O", 0.1978, 0.4859, 0.8462], ["O", 0.1959, 0.7383, 0.5948], ["O", 0.5351, 0.0977, 0.6055], ["O", 0.7708, 0.7335, 0.8086], ["O", 0.379, 0.6259, 0.6032], ["O", 0.9058, 0.6167, 0.5553], ["O", 0.1924, 0.247, 0.7185], ["Lu", 0.9201, 0.108, 0.8967], ["O", 0.2271, 0.8454, 0.8159], ["Lu", 0.725, 0.0075, 0.6433], ["O", 0.2855, 0.3686, 0.6531], ["O", 0.3428, 0.0402, 0.5692], ["O", 0.9545, 0.2085, 0.9517], ["Lu", 0.7943, 0.2169, 0.9674], ["Lu", 0.3781, 0.9083, 0.8321], ["O", 0.0979, 0.15, 0.5096], ["Lu", 0.1828, 0.0956, 0.5621], ["O", 0.1808, 0.0459, 0.8259], ["O", 0.5515, 0.4808, 0.6305], ["O", 0.5755, 0.0507, 0.5297], ["O", 0.3053, 0.4645, 0.7565], ["Lu", 0.4924, 0.5427, 0.9345], ["Lu", 0.6225, 0.2875, 0.7454], ["O", 0.8126, 0.223, 0.5351], ["O", 0.252, 0.2982, 0.9064], ["O", 0.9412, 0.7811, 0.9521], ["Lu", 0.2468, 0.1625, 0.8632], ["Lu", 0.418, 0.2963, 0.9129], ["O", 0.7798, 0.6209, 0.6148], ["O", 0.7191, 0.4591, 0.557], ["O", 0.1832, 0.2613, 0.8149], ["O", 0.9934, 0.5445, 0.6296], ["O", 0.6111, 0.8895, 0.6255], ["O", 0.4426, 0.4893, 0.8224], ["O", 0.8171, 0.8326, 0.6235], ["Lu", 0.0341, 0.3025, 0.733], ["O", 0.0434, 0.4441, 0.7012], ["O", 0.4042, 0.6509, 0.6972]]}, "definitions": "The barrier for holes is the channel's valence edge less the insulator's, and that for electrons is the insulator's conduction edge less the channel's. By our own rule, the glass's valence edge passes over one filled level for every 20 anions, which in oxides usually puts it 0.2 to 0.7 eV under the highest, and with nitrogen can put it further. Its conduction edge passes over up to as many empty levels that are spread over fewer than ten atoms.", "notes_on_the_results": {"caveats": ["The channel has next to no gap in this calculation, and any that the real one has would lower the barrier for electrons."]}, "run_times": ["r²SCAN and HSE06 on the channel's crystal in our DFT code (8 atoms): 59 s on 16 vCPUs (AMD EPYC).", "melt, quench and vibrations of the glass with PET-MAD, 6 runs (100 atoms): 776 to 1,995 s each on 4 vCPUs (AMD EPYC, Intel Xeon).", "r²SCAN relaxation of the glass in our DFT code, 6 runs (100 atoms): 135 to 831 s each on 16 vCPUs (AMD EPYC).", "levels of the glass in our DFT code, once with HSE06 and twice with dielectric-dependent PBE0, 6 runs (100 atoms): 531 to 915 s each on 16 vCPUs (AMD EPYC, Intel Xeon).", "melt and quench of the insulator on the channel with PET-MAD, 10 runs (275 atoms): 845 to 1,840 s each on 16 vCPUs (AMD EPYC, Intel Xeon).", "r²SCAN relaxation of the stack in our DFT code, 10 runs (275 atoms): 967 to 2,506 s each on 16 vCPUs (AMD EPYC, Intel Xeon)."]}